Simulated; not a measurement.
{"material": "amorphous Si₆₁Y₃₉ oxynitride with 57% N", "nominal_atomic_percent": {"N": 33.3, "O": 25.12, "Si": 25.37, "Y": 16.22}, "how_its_cells_were_made": "The learned potential PET-MAD-S 1.6 cooled 6 melts of about 100 atoms (starting temperature 3800 to 4200 K) at 85 to 93 K/ps, with its pressure corrected to DFT's, to 45% of their starting temperature, and then to 300 K in a few ps. VASP, in r²SCAN+rVV10 without spin, then relaxed each glass's atoms and volume at 0 K. Springs kept the hot anions from pairing. So fast a quench leaves more disorder than a real glass has, and the composition may really crystallise or unmix.", "cells": 6, "density": {"method": "The volume that VASP's r²SCAN+rVV10 gave after the learned potential's quench.", "known_error": "It was 4% from the measured density (root mean square) in 45 oxide glasses and dense films.", "g_per_cm3": 3.96}, "thermal_conductivity": {"method": "Calculated by the harmonic theory of Allen and Feldman, in r²SCAN+rVV10 without spin, by our plane-wave PAW DFT code. That relaxed each cell's atoms again at its volume, to 0.003 eV/Å, and found its force constants by perturbation theory, at 500 eV and Γ. They were interpolated to 4×4×4 wavevectors, with the long-ranged forces of the Born charges. A mode's diffusivity sums its couplings to the others by the heat flux, and we gave that sum's delta function a Gaussian's standard deviation of 1.4 to 1.5 meV, which is four spacings of the lower half of the modes. The modes have Bose–Einstein statistics, and the structure is frozen at every temperature. Anharmonicity, the long free paths of sound waves, any electrons' heat and a film's interfaces are left out.", "known_error": "It usually reads low, and it failed its check on films. For about 55 bulk oxide glasses at room temperature, it gave a median 0.8 of the measured value, and 0.65 to 1.1 for eight in ten. About a quarter of those were measured as diffusivities, which we multiplied by our own heat capacities. For 19 oxide and nitride films the median was 0.8 too, but that range was 0.5 to 1.6, and it predicted the changes between one laboratory's films no better than assuming none. In–Zn and In–Ga–Zn oxides read 0.45 to 0.75, and no oxide of Hf or Zr could be checked. Other temperatures are nearly unchecked, and the cold values can be much lower still, as Si₃N₄'s was at 100 K.", "numerical_tests": "In tests on three to fourteen oxide cells each, other k-points, a higher cutoff or HSE06 moved the value at 300 K by under 2%. Twice the atoms moved Al₂O₃'s by 2%, and SiO₂'s by −1 ± 8%. VASP's force constants, with our own sum, agreed within 3% in two cells.", "at_300_k_w_per_m_k": 0.843, "its_standard_error_over_the_cells": 0.01, "by_cell_at_300_k_w_per_m_k": {"1": 0.775, "2": 0.843, "3": 0.859, "4": 0.883, "5": 0.844, "6": 0.851}, "thermal_diffusivity_at_300_k_mm2_per_s": 0.4, "by_temperature_w_per_m_k": {"100 K": 0.395, "150 K": 0.563, "200 K": 0.685, "250 K": 0.775, "300 K": 0.843, "400 K": 0.932, "500 K": 0.986, "600 K": 1.02}}, "minimum_thermal_conductivity": {"method": "Cahill and Pohl's formula, for comparison, with the speeds of sound from Voigt's averages of VASP's r²SCAN+rVV10 elastic constants. For those a learned potential proposed how the ions follow a strain.", "known_error": "For about 75 oxides and nitrides, the value at 300 K was a median 1.0 times the measured one, and 0.7 to 1.6 for eight in ten. Such cells' Young's moduli average about a fifth under the measured ones, so the speeds are probably a tenth low.", "longitudinal_and_transverse_speeds_km_per_s": [6.89, 3.7], "at_300_k_w_per_m_k": 1.2, "at_high_temperature_w_per_m_k": 1.5}, "thermodynamics": {"method": "Our harmonic sums over the same r²SCAN+rVV10 modes of our DFT code, at constant volume.", "known_error": "They weren't checked against measurements. They leave out anharmonicity, expansion, the glass transition and the configurational entropy.", "heat_capacity_j_per_g_k": {"100 K": 0.189, "150 K": 0.301, "200 K": 0.394, "250 K": 0.471, "300 K": 0.533, "400 K": 0.622, "500 K": 0.679, "600 K": 0.716}, "vibrational_entropy_at_300_k_j_per_k_and_mole_of_atoms": 15.2, "zero_point_energy_mev_per_atom": 91.0}, "vibrations": {"method": "Our sums over the same harmonic r²SCAN+rVV10 modes and Allen–Feldman diffusivities of our DFT code, with the cells pooled. A participation ratio is 1 where all atoms share a mode's energy equally.", "known_error": "They weren't checked against measurements. In four cells of various glasses, VASP's wavenumbers agreed within about 5 cm⁻¹ (root mean square). So small a cell describes the lowest band poorly, and overstates a localised mode's participation ratio.", "columns": ["per cent of the modes", "their mean diffusivity in mm²/s", "per cent of the conductivity at 300 K", "their mean participation ratio at Γ", "per cent of the infrared intensity at Γ, by the Born charges of every cell"], "by_wavenumber_per_cm": {"0 to 100": [4.9, 0.802, 15.2, 0.16, 0.7], "100 to 200": [14.7, 0.509, 27.6, 0.26, 3.9], "200 to 300": [13.5, 0.416, 19.3, 0.42, 5.9], "300 to 400": [12.9, 0.359, 14.3, 0.43, 6.5], "400 to 500": [11.8, 0.33, 10.4, 0.39, 9.3], "500 to 600": [9.3, 0.298, 6.3, 0.36, 9.3], "600 to 700": [6.5, 0.19, 2.3, 0.24, 7.0], "700 to 800": [6.4, 0.155, 1.5, 0.2, 12.3], "800 to 900": [7.0, 0.181, 1.4, 0.17, 18.0], "900 to 1000": [6.7, 0.201, 1.2, 0.15, 16.4], "1000 to 1100": [4.2, 0.18, 0.5, 0.1, 7.1], "1100 to 1200": [1.8, 0.108, 0.1, 0.05, 3.1], "1200 to 1300": [0.2, 0.039, 0.0, 0.02, 0.5], "1300 to 1400": [0.1, 0.013, 0.0, 0.01, 0.1]}}, "dielectric_response": {"method": "Perturbation theory in r²SCAN+rVV10 by our DFT code, on a shifted 2×2×2 mesh, with the ions' part from the harmonic modes at Γ. One soft mode can dominate that part in a cell, so these are medians over every cell.", "known_error": "These weren't themselves checked against measurements. In 356 oxide cells both constants were a median 2% above those of a method in VASP, whose static constant erred by about 25% against measured oxides. That one was 1.6 to 1.8 times too high for five of nine films with much La or Zr, and only 0.4 to 0.6 of the four highest measured constants, those of Nb₂O₅, SrTa₂O₆, LaLuO₃ and a bismuth borate.", "electronic_dielectric_constant": 4.03, "static_dielectric_constant": 13.0, "mean_born_charges_e": {"N": -2.53, "O": -2.18, "Si": 3.16, "Y": 3.66}}, "run_times": ["r²SCAN+rVV10 relaxation, perturbation theory with a field and Allen–Feldman sums in our DFT code, 6 runs (96 to 101 atoms): 349 to 478 s each on 16 vCPUs (AMD EPYC)."]}